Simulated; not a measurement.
{"series": "Co(iPr-amd)2* + H* → Co(iPr-amd)* + HiPr-amd* (HiPr-amd is N,N'-diisopropylacetamidine, C8H18N2) (iPr-amd is N,N'-diisopropylacetamidinate, C8H17N2), on the clean faces of conductors", "what_changes": "the face", "about": "These values are gathered from the members' own records, and the series may have further members that aren't given here. A pair of members is compared in the methods that have both. The methods disagree on it if two put it in opposite orders, each by more than any stated margin, and it's otherwise too close to tell if one is within that margin. Signs are counted likewise. A percentage is null where the mean size is within the margin. Agreement between methods doesn't show that they're right.", "quantities": [{"quantity": "the reaction's energy, in eV", "methods_and_checks": ["Plane-wave PAW DFT. rev-vdW-DF2 made the structures and vibrations, from starts that learned potentials proposed, and r²SCAN+rVV10, optB88-vdW and RPBE are single points on those structures. optB88-vdW is close kin to rev-vdW-DF2, so their agreement shows little, and RPBE has no dispersion, so it binds large fragments too weakly. A star marks what is adsorbed. Each fragment is alone in its cell on a clean face, where a film that grows is crowded and rough. Energies are electronic, with no zero-point energy unless they say so. Against 9 binding energies of H, O and small molecules on Ru, Rh and Ir, derived from measurements, the mean absolute error was 0.33 eV (29% of the mean size) in rev-vdW-DF2, 0.49 (43%) in r²SCAN+rVV10, 0.33 (29%) in optB88-vdW and 0.29 (25%) in RPBE. In rev-vdW-DF2, all of them were too strong. RPBE's error is mostly that of NH₃ and two alkanes, which it binds too weakly or not at all. In rev-vdW-DF2, 7 differences between them of over 0.2 eV (0.61 on average) were 25% off, and 100% had the right sign. So rev-vdW-DF2 missed our pass mark (0.2 eV and 25%, with differences under 50% off and 85% right in sign). Trends between faces are barely tested. No measured case had a halogen, a precursor or a large ligand, or was on Mo or a compound. In all 26 whole reactions that were checked against tabulated enthalpies (of metal halides, carbonyls and RuO₄), all four methods put the way from the gaseous precursor to the film too far uphill, by a mean 1.6 to 1.9 eV a molecule (47% to 57% of the mean size). Their spread doesn't show this error, and how it's shared among the steps is unknown."], "members": [{"member": "Co(0001)", "rev-vdW-DF2": -0.19, "r²SCAN+rVV10": 0.05, "optB88-vdW": -0.04, "RPBE": -0.2}, {"member": "CoAl(110)", "note": "Co(iPr-amd)2* has a moment, but r²SCAN+rVV10 would make the whole slab a magnet. So that method ran without spin, and its energy includes rev-vdW-DF2's change with spin, of -0.14 eV. Co(iPr-amd)2* had the program's warning on its electronic state: unconfirmed state. Co(iPr-amd)* has a moment, but r²SCAN+rVV10 would make the whole slab a magnet. So that method ran without spin, and its energy includes rev-vdW-DF2's change with spin, of -0.46 eV. Co(iPr-amd)* had the program's warning on its electronic state: unconfirmed state. HiPr-amd* had the program's warning on its electronic state: unconfirmed nonmagnetic state.", "rev-vdW-DF2": -0.67, "optB88-vdW": -0.43, "RPBE": -0.52}, {"member": "CoSi(100)", "note": "Co(iPr-amd)2* has a moment, but r²SCAN+rVV10 would make the whole slab a magnet. So that method ran without spin, and its energy includes rev-vdW-DF2's change with spin, of -0.08 eV. Co(iPr-amd)* has a moment, but r²SCAN+rVV10 would make the whole slab a magnet. So that method ran without spin, and its energy includes rev-vdW-DF2's change with spin, of -0.00 eV.", "rev-vdW-DF2": -0.53, "r²SCAN+rVV10": -0.63, "optB88-vdW": -0.4, "RPBE": -0.9}, {"member": "CoSi₂(110)", "rev-vdW-DF2": -3.0, "r²SCAN+rVV10": -3.11, "optB88-vdW": -2.78, "RPBE": -3.03}, {"member": "CoSi₂(111)", "rev-vdW-DF2": -2.13, "r²SCAN+rVV10": -1.55, "optB88-vdW": -1.94, "RPBE": -2.86}]}, {"quantity": "the barrier, as the rise from the reactants to the highest of them, the top and the products, in eV"}]}